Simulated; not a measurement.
{"formula": "Ir2Pt", "space_group": "P-3m1", "property": "electric field gradients and quadrupole couplings", "method": {"name": "r²SCAN", "program": "dft", "known_error": "These runs use's own PAW data, which differ from the ground state's."}, "notes": ["The gradients are for atoms at rest. Vzz is the tensor's principal value of largest size. A coupling is the size of eQVzz/h, for the isotope's tabulated quadrupole moment Q (Stone, IAEA, INDC(NDS)-0833, 2021).", "Spin–orbit coupling is left out, which can move the gradients at and beside Ir and Pt. In our tests it moved some heavy elements' by next to nothing, and Bi's in Bi₂Se₃ by over half.", "We haven't compared a gradient at Pt with measurement, so the known error doesn't cover it."], "caution": "Some of these results are doubtful; see the notes after them.", "values": {"sites": {"Ir": {"Vzz_1e21_V_per_m2": 2.18, "asymmetry": 0.0, "Vzz_axis": "along c", "isotope": "191Ir", "quadrupole_coupling_size_MHz": 43.1, "highest_NQR_line_MHz": 21.6}, "Pt": {"Vzz_1e21_V_per_m2": 2.98, "asymmetry": 0.0}}}, "structure": {"cell": {"a": 2.743, "c": 6.708}, "sites": [["Ir", "2d", "1/3", "2/3", 0.3403], ["Pt", "1a", 0, 0, 0]], "relaxed_in": "r²SCAN", "starting_structure": "a calculated one from the Alexandria database"}, "ground_state": {"method": "r²SCAN", "program": "dft", "energy_above_hull_meV_per_atom": 47, "magnetic_order": "none"}, "notes_on_the_results": {"notes": ["At Ir, a coarser mesh of k-points changes the gradient by 12%.", "By Löwdin's projections in the DFT code, Ir's d orbitals hold 7.86 electrons, and dxy + dx²−y² − (dxz + dyz)/2 − dz² is +0.02, with z along the axis of Vzz. These counts move charge from anions to cations, so they compare only between sites with like neighbours, and to about 0.03 electron. A positive imbalance makes Vzz more positive, but uneven p orbitals, which aren't counted, often outweigh it.", "The gradient at Pt is what is left of large parts that cancel.", "The gradient at Ir is less sure than the known error says.", "At Pt, a coarser mesh of k-points may change the gradient by up to a quarter, or by 0.04 × 10²¹ V/m² where it is small."]}, "run_times": {"this_property": ["r²SCAN single point with electric field gradients (3 atoms, 24,696 k-points): 2.5 min on 4 vCPUs (Intel Xeon).", "r²SCAN single point with electric field gradients on a coarser k-mesh as a check (3 atoms, 9,000 k-points): 29 s on 4 vCPUs (Intel Xeon).", "r²SCAN single point (3 atoms, 4,608 k-points): 18 s on 4 vCPUs (AMD EPYC).", "Together these used 13 vCPU-minutes."]}}